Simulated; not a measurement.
{"formula": "K3MnCrO8", "space_group": "R3m", "property": "point defect", "of": {"defect": "O vacancy", "site": ["O", "9b", 0.1821, 0.8179, 0.2984]}, "method": {"name": "HSE06 supercell at one k-point, with the atoms held where r²SCAN left them after a search in PBEsol, and corrected for its size", "program": "VASP 6.6.1, with our DFT code for the band gap and the permittivities, and pydefect 0.10.1 for the correction", "known_error": "Seven anion vacancies' levels were 0.5 eV from measured ones on average."}, "caution": "Some of these results are doubtful; see the notes after them.", "structure": {"cell": {"a": 5.755, "c": 21.16}, "sites": [["K", "3a", 0, 0, 0], ["K", "3a", 0, 0, 0.1935], ["K", "3a", 0, 0, 0.4054], ["Mn", "3a", 0, 0, 0.6066], ["Cr", "3a", 0, 0, 0.7921], ["O", "3a", 0, 0, 0.5316], ["O", "3a", 0, 0, 0.8696], ["O", "9b", 0.1547, 0.8453, 0.7653], ["O", "9b", 0.1821, 0.8179, 0.2984]], "relaxed_in": "r²SCAN", "starting_structure": "a calculated one from the Materials Project"}, "values": {"stable_charges": null, "transition_levels": null}, "ground_state": {"method": "r²SCAN", "program": "our DFT code", "energy_above_hull_meV_per_atom": 8, "magnetic_order": "none"}, "notes_on_the_results": {"notes": ["Charges from +2 to 0 were calculated, in a supercell of 52 atoms whose images lie 9.7 Å apart. There, at one mean-value k-point, away from Γ, VASP relaxed nine defect structures with PBEsol, and then, with r²SCAN, the best at each charge that the defect held. A relaxation stops, often at its first step in the second functional, once it is predicted to gain under 4 meV more in the first or 8 meV in the second, and that gain is counted. One that runs out of steps may have up to 50 meV left. The size correction (after Kumagai and Oba) uses a static permittivity of 5.7 to 8.5 by axis. Of two sites it is on the one that is lowest at a charge of +2, by 0.39 eV in PBEsol. Its other charges were started only there, and on another site its levels may differ. Of the four sites that O has, only three were calculated.", "VASP then ran HSE06 on three of the defect's structures and on the perfect cell, with the atoms held. Those are the states that were stable in r²SCAN or might become so, and the hybrid hasn't tested any other charge. The valence-band top is the perfect cell's highest level, moved by r²SCAN's step from its k-point to the true top, and the gap of 2.1 eV is HSE06's by our DFT code.", "Its levels in HSE06 aren't settled, since not every run finished soundly.", "Counting from the valence-band top, the study from r²SCAN's energies, in the same gap, has (+2/+1) at 0.53 eV; (+1/0) not settled.", "These further numbers aren't settled. By HSE06's own states, at +2 and +1, (+2/+1) lies 0.00 eV above the valence-band top.", "The remaining notes are on the crystal's structure and ground state.", "At its size, the gap in r²SCAN is typically 20 to 40% too narrow, by our tests, and can be under half the real one."]}, "run_times": {"this_property": ["Our DFT code, r²SCAN single point (13 atoms, 4×4×4 k-mesh): 12 s on 4 vCPUs (Intel Xeon).", "Our DFT code, HSE06 single point with band energies (13 atoms, 108 k-points, bands at 2 k-points): 93 s on 16 vCPUs (Intel Xeon).", "Our DFT code, r²SCAN single point with band energies (13 atoms, 108 k-points, bands at 4 k-points): 18 s on 4 vCPUs (Intel Xeon).", "Our DFT code, r²SCAN DFPT Γ-point phonons, permittivity and Born charges with their ground state (13 atoms, 128 k-points, further k-points of its own for the field's response): 52 s on 16 vCPUs (AMD EPYC).", "pydefect, finite-size charge corrections, 11 runs: 2 to 3 s each on 4 vCPUs, summing to 24 s.", "Its runs, timed or not, include those on the perfect crystal, and the semilocal search for the defect's structures."]}}